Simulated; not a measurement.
{"formula": "La2Ru2Si2C", "space_group": "C2/m", "property": "optical response and colour of a metal", "method": {"name": "r²SCAN", "program": "dft", "known_error": "In our tests on 21 metals, its reflectance near 633 nm missed the measured one by 4 percentage points in the median, but by 19 to 28 in copper, TiN and AuAl₂, and in an earlier test by 38 in VN."}, "notes": ["The spectrum is that of independent particles, without local fields or spin–orbit coupling. The free electrons' damping isn't calculated, but taken as 0.1 eV. The transitions between bands are smeared by 0.1 eV, and their lifetimes, which would smooth peaks and dips, are left out.", "A reflectance is a flat surface's at normal incidence, and the colour is that of its mirror reflection in daylight. They and ε are means over polarisations. The film is free-standing and has that mean ε, and the sunlight is AM1.5G. The sphere is far smaller than the wavelength, and a value for a range is a mean over photon energy.", "r²SCAN misplaces the f levels of La, so the transitions from or to them are unreliable.", "The lowest plasmon is taken as the first energy at which ε₁ rises through zero with an ε₂ under 2, or under 5 if that zero is sharp. The strongest peak of energy loss can lie far higher. Over 8 eV ε₁ often grazes zero, so the plasmon can be many eV wide, and another zero could have counted. Its energy hasn't been tested against measurement."], "structure": {"cell": {"a": 11.339, "b": 4.126, "c": 7.194, "beta": 126.85}, "sites": [["La", "4i", 0.4414, 0, 0.6942], ["Ru", "4i", 0.1936, 0, 0.0844], ["Si", "4i", 0.1839, 0, 0.7424], ["C", "2a", 0, 0, 0]], "relaxed_in": "r²SCAN", "starting_structure": "a calculated one, made by putting other elements into a structure from the Materials Project or the Crystallography Open Database and relaxing it with the learned potential PET-OMat"}, "values": {"unscreened_plasma_energy_of_free_electrons_eV": 2.63, "least_unscreened_plasma_energy_over_polarisations_eV": 1.97, "polarisation_of_plasmon_and_onset": "in the direction in which the crystal conducts best", "lowest_plasmon_eV": 14.64, "interband_onset_eV": null, "reflectance_percent": {"450 nm": 43, "550 nm": 45, "633 nm": 44, "650 nm": 44}, "permittivity_at_633_nm": {"ε1": 5.8, "ε2": 15}, "interband_ε2": {"0.5 eV": 40, "0.75 eV": 31, "1 eV": 22, "1.25 eV": 19, "1.5 eV": 18, "2 eV": 15, "3 eV": 14, "5 eV": 8.3}, "colour_CIELAB": {"L*": 73, "a*": -2, "b*": 2, "C*": 2}, "sunlight_absorbed_by_an_opaque_piece_percent": 52, "daylight_through_a_10_nm_film_percent": 29, "width_of_hyperbolic_range_eV": 0.0, "absorption_of_a_small_sphere_in_water_um2_per_um3": {"400 to 700 nm": 13, "700 to 1350 nm": 5.8}, "mean_interband_ε2_from_800_to_2500_nm": 25}, "ground_state": {"method": "r²SCAN", "program": "dft", "energy_above_hull_meV_per_atom": 0, "magnetic_order": "none"}, "notes_on_the_results": {"notes": ["The free electrons' plasma energy is 2.63 eV (3.0 along b, 2.8 nearly perpendicular to the bc plane and 2.0 at 5° from c). The plasmon is given for light polarised in the direction in which the crystal conducts best. That polarisation's ε₁ first rises through zero at 0.95 eV, but with an ε₂ of 16 that is too damped to count as a plasmon. The lowest zero that is sharp, or has little loss, is the plasmon at 14.64 eV.", "Up to 8 eV, the mean ε₂ of the transitions between bands has a local peak of 41 at 0.4 eV. For light polarised in the direction in which the crystal conducts best, the ε₂ of the transitions between bands is already over 1 at 0.3 eV, the lowest energy that is looked at, so no onset is given. A clear window, in which it stays under 1 just above the plasmon, is looked for only where the plasmon lies under 5 eV.", "At 633 nm, by axis, ε is 4.5 + 17i along b, 6.2 + 12i at 52° from a and 6.5 + 17i at 15° from c. Depending on the polarisation, the reflectance runs from 36 to 48%, a contrast of 13 points by the unrounded values.", "The absorption of a small sphere of it in water has no strong, clear peak between 0.5 and 5 eV, but rises to 49 μm² per μm³ by 5 eV. The sphere's plasmon needs ε₁ near −3.5 and a small ε₂.", "From 3.06 eV to 4.83 eV, ε₁ is negative for one polarisation and positive for another, and that is the widest of several such stretches. But to count as hyperbolic it has to be larger in size than ε₂ in both, and no such range is 0.05 eV wide. Within that stretch it comes nearest at 4.10 eV, where ε is −2.4 + 8.4i at 12° from a and 1.9 + 6.9i along b."]}, "run_times": {"this_property": ["r²SCAN single point with independent-particle optics (7 atoms, 450 k-points, 74 empty bands): 17 min on 4 vCPUs (AMD EPYC)."]}}